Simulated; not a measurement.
{"formula": "SrNiGeSi2", "space_group": "I4mm", "property": "electric field gradients and quadrupole couplings", "method": {"name": "r²SCAN", "program": "our DFT code", "known_error": "In our tests on 74 crystals, 83 quadrupole couplings of various elements lay typically 10% from the measured ones, and within 25% four times in five, though small ones can be far off."}, "notes": ["The gradients are for atoms at rest. Vzz is the tensor's principal value of largest size. A coupling is the size of eQVzz/h, for the isotope's tabulated quadrupole moment Q (Stone, IAEA, INDC(NDS)-0833, 2021).", "The gradient at Ni is less sure than the known error says. In our repeats of gradients over 0.3 × 10²¹ V/m² that passed our other checks, our DFT code's and VASP's sizes differed by over a quarter at 17 of 48 sites of Ni and 12 of 44 of Ir, against 4% of all others."], "caution": "Some of these results are doubtful; see the notes after them.", "values": {"sites": {"Sr": {"Vzz_1e21_V_per_m2": 1.57, "asymmetry": 0.0, "isotope": "87Sr", "quadrupole_coupling_size_MHz": 11.5, "highest_NQR_line_MHz": 1.92}, "Ni": {"Vzz_1e21_V_per_m2": -1.33, "asymmetry": 0.0, "isotope": "61Ni", "quadrupole_coupling_size_MHz": 5.23, "highest_NQR_line_MHz": 2.61}, "Ge": {"Vzz_1e21_V_per_m2": -6.23, "asymmetry": 0.0, "Vzz_axis": "along c (towards a neighbouring Ni)", "isotope": "73Ge", "quadrupole_coupling_size_MHz": 29.5, "highest_NQR_line_MHz": 4.92}, "Si": {"Vzz_1e21_V_per_m2": 5.48, "asymmetry": 0.02}}}, "structure": {"cell": {"a": 4.214, "c": 9.952}, "sites": [["Sr", "2a", 0, 0, 0], ["Ni", "2a", 0, 0, 0.3464], ["Ge", "2a", 0, 0, 0.5922], ["Si", "4b", 0, 0.5, 0.2501]], "relaxed_in": "r²SCAN", "starting_structure": "a calculated one from the Open Quantum Materials Database"}, "ground_state": {"method": "r²SCAN", "program": "our DFT code", "energy_above_hull_meV_per_atom": 58, "magnetic_order": "none"}, "notes_on_the_results": {"notes": ["By Löwdin's projections, Ge's p orbital along the axis of Vzz holds 1.03 electrons, and the two across it 0.90 each on average. These counts move charge from anions to cations, so they compare only between sites with like neighbours, and to about 0.03 electron. In our tests an imbalance of under 0.2 electron followed the gradient poorly.", "At Sr, Ni and Si, a coarser mesh of k-points may change the gradient by up to a quarter, or by 0.04 × 10²¹ V/m² where it is small."]}, "run_times": {"this_property": ["Our DFT code, r²SCAN single point with electric field gradients, 2 runs (5 atoms): 16 s (2,025 k-points) and 34 s (4,500 k-points) on 4 vCPUs (AMD EPYC).", "Our DFT code, r²SCAN single point (5 atoms, 972 k-points): 16 s on 4 vCPUs (AMD EPYC).", "Together these used 4.4 vCPU-minutes."]}}